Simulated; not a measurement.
{"formula": "Zr3Co6Si2", "space_group": "Im-3m", "property": "relaxed structure and formation energy", "method": {"name": "r²SCAN", "program": "dft", "known_error": "On magnetic metals in our tests, it missed measured formation enthalpies by 0.08 eV per atom and volumes by 2% on average. Its competing phases and elements may have used any of our builds. Put on one zero, their energies agreed within 0.13 meV per atom in nine of ten, but about one magnetic run in fifty ended in another state."}, "notes": ["A learned potential took the relaxation's first steps, and DFT finished it. No distortion of lower symmetry was looked for, except any that an order of spins or orbitals brings, so the crystal may be unstable against one.", "The hull is built from a list of measured and predicted phases of these elements, in the same method. Most of those were relaxed by a learned potential and then loosely by DFT, which in a few left the potential's cell as it was.", "In our tests the cohesive energies of 22 transition metals missed by 0.4 eV per atom on average, and a compound carries its elements' errors in proportion.", "The states at the Fermi level are averaged over about 0.1 eV.", "The formation energy is relative to ω-Zr (lower in r²SCAN than its usual form), ferromagnetic fcc Co (lower in r²SCAN than its usual form) and diamond Si.", "Our list of phases has no other structure of this formula, so none was compared.", "r²SCAN puts the magnetic metals Cr, Fe and Co too low in energy beside many of their compounds, so one that has been made can seem unstable, most of all where that element is among its competing phases. In our tests, the formation energies of CoSb, Co₂P, Zr₂Co, HfCo₂, FeGe, FeSi and Cr₃Si lay about 0.1 to 0.2 eV per atom above measured ones, but those of Pt's alloys with Cr or Fe (CrPt₃, FePt, FePt₃ and Fe₃Pt) lay about as far below.", "r²SCAN can give a metal moments that are too large, or that the real one lacks, and can choose the wrong order."], "values": {"formation_energy_eV_per_atom": -0.497, "energy_above_hull_meV_per_atom": 34, "cohesive_energy_eV_per_atom": 5.48, "band_gap_eV": 0.0, "states_at_fermi_level_per_eV_per_atom": 0.85, "unenhanced_sommerfeld_coefficient_mJ_per_K2_per_mol_of_atoms": 2.01, "density_g_per_cm3": 7.6, "volume_Å3_per_atom": 13.58, "magnetic_order": "ferromagnetic", "kind_of_order_is_decided_in_this_method": true, "net_moment_μB_per_formula_unit": 4.71, "dimensions_of_bonding": 3, "is_polar": false, "nearest_neighbours_Å": {"Co–Si": 2.37, "Zr–Co": 2.65}, "neighbours": {"Zr": "8 Co (4 at 2.65 and 4 at 2.91 Å), 4 Si at 2.99 Å and 4 Zr at 3.35 Å", "Co": "2 Si at 2.37 Å, 6 Co (4 at 2.44 and 2 at 2.69 Å) and 4 Zr (2 at 2.65 and 2 at 2.91 Å)", "Si": "6 Co at 2.37 Å and 6 Zr at 2.99 Å [icosahedron]"}, "lowest_mixture_of_other_formulas": [{"formula": "ZrCoSi", "space_group": "Pnma", "share_of_atoms": 0.521, "formation_energy_eV_per_atom": -0.814, "structure_is_from": "the Materials Project"}, {"formula": "Zr6Co23", "space_group": "Fm-3m", "share_of_atoms": 0.445, "formation_energy_eV_per_atom": -0.195, "structure_is_from": "the Materials Project"}, {"formula": "Zr6Co16Si7", "space_group": "Fm-3m", "share_of_atoms": 0.034, "formation_energy_eV_per_atom": -0.599, "structure_is_from": "the Materials Project"}], "energy_above_that_mixture_meV_per_atom": 34}, "structure": {"cell": {"a": 8.423}, "sites": [["Zr", "12e", 0.2812, 0, 0], ["Co", "24h", 0, 0.3406, 0.3406], ["Si", "8c", 0.25, 0.25, 0.25]], "relaxed_in": "r²SCAN", "before_relaxation": {"source": "a calculated one from the Alexandria database", "space_group": "Im-3m", "cell": {"a": 8.435}, "sites": [["Zr", "12e", 0.2795, 0, 0], ["Co", "24h", 0, 0.3442, 0.3442], ["Si", "8c", 0.25, 0.25, 0.25]]}}, "notes_on_the_results": {"notes": ["The relaxed crystal is itself among the listed phases, one from Alexandria."]}, "run_times": {"relaxation_and_ground_state": ["The learned potential PET-OMat, first guess at the structure, which DFT may not use (22 atoms): 11 s on 4 vCPUs (AMD EPYC).", "r²SCAN single point, 2 runs (22 atoms): 17 s (6×6×6 k-mesh, light settings) and 30 s (32 k-points, spin-polarised) on 4 vCPUs (Intel Xeon).", "r²SCAN single point, 14 runs (spin-polarised): from 5 s (22 atoms, 6×6×6 k-mesh, light settings) to 8.0 min (88 atoms, 128 k-points) on 16 vCPUs, summing to 23 min.", "r²SCAN relaxation, 5 runs (spin-polarised): from 17 s (22 atoms, 5×5×5 k-mesh, 6 steps) to 9.1 min (88 atoms, 48 k-points, 7 steps) on 16 vCPUs, summing to 14 min.", "r²SCAN single point (22 atoms, 6×6×6 k-mesh, spin-polarised, light settings): 1.8 min on 16 vCPUs (Intel Xeon).", "r²SCAN single point with band energies (22 atoms, 8×8×8 k-mesh, bands at 47 k-points, spin-polarised): 49 s on 16 vCPUs (Intel Xeon).", "Together these used 11 vCPU-hours."]}}